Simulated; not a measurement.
{"formula": "CsHg2Cl5", "space_group": "P2_1/m", "property": "relaxed structure and formation energy", "method": {"name": "r²SCAN+rVV10", "program": "dft"}, "notes": ["A learned potential took the relaxation's first steps, and DFT finished it. No distortion of lower symmetry was looked for, except any that an order of spins or orbitals brings, so the crystal may be unstable against one.", "The values with spin–orbit coupling rest on a further run, with no atom moved. All the others leave it out.", "The hull is built from a list of measured and predicted phases of these elements, in the same method. Most of those were relaxed by a learned potential and then loosely by DFT, which in a few left the potential's cell as it was.", "A label such as Hg1 counts that element's sites, in the structure's order.", "The formation energy is relative to bcc Cs, solid Hg and Cl₂ molecules.", "The gap of a halide in r²SCAN+rVV10 is typically 25 to 35% too narrow, by our tests."], "caution": "Some of these results are doubtful; see the notes after them.", "values": {"formation_energy_eV_per_atom": -1.26, "energy_above_hull_meV_per_atom": 1, "cohesive_energy_eV_per_atom": 2.36, "band_gap_eV": 2.84, "gap_is_direct": false, "least_direct_gap_eV": 2.98, "density_g_per_cm3": 5.09, "volume_Å3_per_atom": 28.99, "magnetic_order": "none", "formation_energy_with_spin_orbit_eV_per_atom": -1.257, "band_gap_with_spin_orbit_eV": 2.81, "least_direct_gap_with_spin_orbit_eV": 2.97, "dimensions_of_bonding": 3, "is_polar": false, "nearest_neighbours_Å": {"Hg–Cl": 2.33, "Cs–Cl": 3.5}, "neighbours": {"Cs": "11 Cl at 3.50 to 3.81 Å [1 more Cl at 4.54 Å]", "Hg1": "5 Cl (2 at 2.33, 1 at 3.06 and 2 at 3.11 Å, the nearest two 180° apart) [1 more Cl at 3.26 Å]", "Hg2": "5 Cl (3 at 2.34 to 2.67 and 2 at 3.03 Å) [1 more Cl at 3.39 Å]", "Cl1, Cl4 and Cl5": "1 Hg at 2.33 to 2.34 Å and 3 Cs at 3.50 to 3.81 Å", "Cl2": "4 Hg (1 at 2.42, 2 at 3.03 and 1 at 3.26 Å) and 1 Cs at 3.60 Å", "Cl3": "4 Hg (1 at 2.67, 1 at 3.06 and 2 at 3.11 Å) and 1 Cs at 3.67 Å"}, "shortest_distances_of_other_pairs_Å": {"Hg–Hg": 3.83}, "lowest_mixture_of_other_formulas": [{"formula": "CsHg5Cl11", "space_group": "C2/m", "share_of_atoms": 0.531, "formation_energy_eV_per_atom": -1.046, "structure_is_from": "the Materials Project"}, {"formula": "CsHgCl3", "space_group": "P3_2", "share_of_atoms": 0.469, "formation_energy_eV_per_atom": -1.502, "structure_is_from": "the Materials Project"}], "energy_above_that_mixture_meV_per_atom": 1}, "structure": {"cell": {"a": 8.2, "b": 6.042, "c": 9.59, "beta": 102.55}, "sites": [["Cs", "2e", 0.0259, 0.25, 0.218], ["Hg", "2e", 0.4643, 0.25, 0.8747], ["Hg", "2e", 0.6481, 0.25, 0.4858], ["Cl", "2e", 0.1896, 0.25, 0.9032], ["Cl", "2e", 0.3673, 0.25, 0.5264], ["Cl", "2e", 0.5741, 0.25, 0.2004], ["Cl", "2e", 0.7396, 0.25, 0.8475], ["Cl", "2e", 0.94, 0.25, 0.5603]], "relaxed_in": "r²SCAN+rVV10", "before_relaxation": {"source": "a calculated one from the Open Quantum Materials Database", "space_group": "P2_1/m", "cell": {"a": 8.346, "b": 6.038, "c": 10.867, "beta": 107}, "sites": [["Cs", "2e", 0.0352, 0.25, 0.2509], ["Hg", "2e", 0.5393, 0.25, 0.8589], ["Hg", "2e", 0.6339, 0.25, 0.4397], ["Cl", "2e", 0.2624, 0.25, 0.8685], ["Cl", "2e", 0.4049, 0.25, 0.5615], ["Cl", "2e", 0.4673, 0.25, 0.2122], ["Cl", "2e", 0.8315, 0.25, 0.8988], ["Cl", "2e", 0.9199, 0.25, 0.5688]]}}, "notes_on_the_results": {"notes": ["The crystal's relaxation moved far from the starting structure.", "Through its 5 Cl, each Hg shares edges with 2 Hg, and corners with 5 Hg (Hg–Cl–Hg 103 to 176°). That count leaves out Cs.", "No moments survive from a start with parallel spins.", "The band gap is indirect, from a point near k = (0.5, 0.33, −0.5) to Γ. The least direct gap lies at Γ. Here k is in the reciprocal axes of the conventional cell."], "on_the_method": {"known_error": "On compounds with a large volume per atom in our tests, it missed measured formation enthalpies by 0.06 eV per atom and volumes by 1.7% on average. Its competing phases and elements may have used any of our builds. Put on one zero, their energies agreed within 0.13 meV per atom in nine of ten, but about one magnetic run in fifty ended in another state."}}, "run_times": {"relaxation_and_ground_state": ["The learned potential PET-MAD, first guess at the structure, which DFT may not use (16 atoms): 13 s on 4 vCPUs (Intel Xeon).", "r²SCAN+rVV10 single point, 2 runs (16 atoms): 9 s (24 k-points, spin-polarised) and 10 s (80 k-points) on 16 vCPUs (Intel Xeon).", "r²SCAN+rVV10 single point (16 atoms, 18 k-points): 11 s on 4 vCPUs (Intel Xeon).", "r²SCAN+rVV10 relaxation, 2 runs (16 atoms, 24 k-points): 6 s (2 steps) and 17 s (11 steps) on 16 vCPUs (Intel Xeon).", "r²SCAN+rVV10 single point with band energies, 3 runs (16 atoms, 24 k-points): from 10 s (bands at 17 k-points) to 14 s (bands at 62 k-points) on 16 vCPUs (Intel Xeon), summing to 35 s.", "r²SCAN+rVV10+SOC single point with band energies (16 atoms, 18 k-points, bands at 13 k-points): 26 s on 16 vCPUs (Intel Xeon).", "Together these used 29 vCPU-minutes."]}}